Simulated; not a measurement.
{"formula": "Ru3ZnAl4", "space_group": "P4/mmm", "property": "electric field gradients and quadrupole couplings", "method": {"name": "r²SCAN", "program": "dft", "known_error": "In our tests on 74 crystals, 83 quadrupole couplings of various elements lay typically 10% from the measured ones, and within 25% four times in five, though small ones can be far off."}, "notes": ["The gradients are for atoms at rest. Vzz is the tensor's principal value of largest size. A coupling is the size of eQVzz/h, for the isotope's tabulated quadrupole moment Q (Stone, IAEA, INDC(NDS)-0833, 2021). A site's number counts its element's sites in the structure's order."], "caution": "Some of these results are doubtful; see the notes after them.", "values": {"sites": {"Ru1": {"Vzz_1e21_V_per_m2": 0.88, "asymmetry": 0.0, "isotope": "101Ru", "quadrupole_coupling_size_MHz": 9.76, "highest_NQR_line_MHz": 2.93}, "Ru2": {"Vzz_1e21_V_per_m2": -10.6, "asymmetry": 0.0, "isotope": "101Ru", "quadrupole_coupling_size_MHz": 118, "highest_NQR_line_MHz": 35.5}, "Ru3": {"Vzz_1e21_V_per_m2": 11.4, "asymmetry": 0.0, "isotope": "101Ru", "quadrupole_coupling_size_MHz": 126, "highest_NQR_line_MHz": 37.9}, "Zn": {"Vzz_1e21_V_per_m2": 0.23, "asymmetry": 0.0, "isotope": "67Zn", "quadrupole_coupling_size_MHz": 0.671, "highest_NQR_line_MHz": 0.201}, "Al": {"Vzz_1e21_V_per_m2": -1.16, "asymmetry": 0.44, "Vzz_axis": "at right angles to c", "isotope": "27Al", "quadrupole_coupling_size_MHz": 4.12, "highest_NQR_line_MHz": 1.19}}}, "structure": {"cell": {"a": 4.234, "c": 6.028}, "sites": [["Ru", "1a", 0, 0, 0], ["Ru", "1b", 0, 0, 0.5], ["Ru", "1c", 0.5, 0.5, 0], ["Zn", "1d", 0.5, 0.5, 0.5], ["Al", "4i", 0, 0.5, 0.2334]], "relaxed_in": "r²SCAN", "starting_structure": "a calculated one from the Alexandria database"}, "ground_state": {"method": "r²SCAN", "program": "dft", "energy_above_hull_meV_per_atom": 54, "magnetic_order": "none"}, "notes_on_the_results": {"notes": ["By Löwdin's projections, Al's p orbital along the axis of Vzz holds 0.75 electrons, and the two across it 0.76 each on average. These counts move charge from anions to cations, so they compare only between sites with like neighbours, and to about 0.03 electron. In our tests an imbalance of under 0.2 electron followed the gradient poorly.", "At Ru1, Ru2, Ru3 and Zn, a coarser mesh of k-points may change the gradient by up to a quarter, or by 0.04 × 10²¹ V/m² where it is small."]}, "run_times": {"this_property": ["r²SCAN single point with electric field gradients (8 atoms, 3,528 k-points): 11 s on 16 vCPUs (AMD EPYC).", "r²SCAN single point with electric field gradients (8 atoms, 1,694 k-points): 19 s on 4 vCPUs (AMD EPYC).", "r²SCAN single point (8 atoms, 810 k-points): 14 s on 4 vCPUs (AMD EPYC).", "Together these used 5.1 vCPU-minutes."]}}